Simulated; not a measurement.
{"formula": "NaCaAsO4", "space_group": "Pnma", "property": "orbital make-up of the electronic states", "method": {"name": "r²SCAN, with Löwdin's projections of the states", "program": "our DFT code", "known_error": "In our tests on 61 crystals, our DFT code and VASP agreed within 0.05 eV on a centre and 1 point on a share nine times in ten, but another choice of orbitals often changes a share by 10 to 60% of itself, and typically moves a centre by 0.1 eV, or by 0.3 for an early metal's d and 0.7 for a metal's p."}, "notes": ["Our DFT code projects the states on free atoms' orbitals, made orthogonal by Löwdin's method, and our own script averages over energy, so counts and shares are approximate.", "A shell's centre is the mean energy of the middle 80% of its filled states, over all its element's atoms, and its marks are the means around their 10% and 90% points. Its count includes its share of the bonds, so a formally empty shell has one too.", "What a shell has below the lowest energy that is counted, as in the 2s bands of N, O and F, is left out, so its count can be short.", "Energies are from the valence-band top, and states are counted down to −12 eV, or −17 for As 4s. A shell may have gaps between its marks, so its centre is a mean and needn't be a level. Weight in a distant band can pull a mark far out, and the centre too.", "The shares of the highest filled and the lowest empty state are means over any states that are degenerate with them. Those within 0.3 eV can differ, since a flatter band nearby can outweigh that state.", "The empty d shell of Ca is projected on for the shares, and not for the counts.", "The d shell of Ca is wide enough to take in part of the neighbours' states, so its weight in the filled states can be too high.", "The remaining notes are on the crystal's structure and ground state.", "The gap in r²SCAN is typically 20 to 30% too narrow, by our tests."], "caution": "Some of these results are doubtful; see the notes after them.", "values": {"filled_shells": {"As 4s": {"electrons_per_atom": 0.5, "centre_eV": -7.42, "lower_mark_eV": -7.5, "upper_mark_eV": -7.4}, "As 4p": {"electrons_per_atom": 1.2, "centre_eV": -3.94, "lower_mark_eV": -4.3, "upper_mark_eV": -3.2}, "O 2p": {"electrons_per_atom": 5.1, "centre_eV": -1.66, "lower_mark_eV": -4.5, "upper_mark_eV": -0.3}}, "shares_within_0.3_eV_of_the_valence_band_top_percent": {"O 2p": 98, "Ca 3d": 1, "the rest": 1}, "shares_within_0.3_eV_of_the_conduction_band_bottom_percent": {"O 2p": 14, "As 4s": 10, "Ca 3d": 2, "As 4p": 1, "the rest": 74}, "shares_of_the_highest_filled_state_percent": {"O 2p": 99, "the rest": 1}, "shares_of_the_lowest_empty_state_percent": {"O 2p": 11, "As 4s": 9, "Ca 3d": 2, "As 4p": 1, "the rest": 77}}, "structure": {"cell": {"a": 11.475, "b": 6.64, "c": 5.22}, "sites": [["Na", "4a", 0, 0, 0], ["Ca", "4c", 0.2198, 0.25, 0.4934], ["As", "4c", 0.4028, 0.25, 0.9307], ["O", "4c", 0.0399, 0.25, 0.6868], ["O", "4c", 0.397, 0.25, 0.2522], ["O", "8d", 0.1673, 0.5503, 0.2943]], "relaxed_in": "r²SCAN", "starting_structure": "a measured one from the Crystallography Open Database"}, "ground_state": {"method": "r²SCAN", "program": "our DFT code", "energy_above_hull_meV_per_atom": 0, "magnetic_order": "none"}, "notes_on_the_results": {"notes": ["The rest of the states lies in shells that aren't named, such as most elements' outer s, or in no orbital, as between the atoms. At the conduction-band bottom it is so large that the named shells are a poor description. Most metals' empty p shells aren't projected on, so their neighbours' counts and shares take in part of that weight.", "The remaining notes are on the crystal's structure and ground state.", "Learned potentials relaxed some other structures of this formula and put them higher, and DFT didn't calculate them, so one may still be lower."]}, "run_times": {"this_property": ["Our DFT code, r²SCAN single point with density of states, 2 runs (28 atoms, 60 k-points, 495-point k-mesh for the density of states): 39 to 40 s each on 16 vCPUs (AMD EPYC).", "Of these, the runs added for the analysis of the shells (methods run: r²SCAN) used 10 vCPU-minutes.", "Of these, the runs added for the analysis of the band edges (methods run: r²SCAN) used 11 vCPU-minutes.", "A calculation may also rest on runs that weren't added for it."]}}